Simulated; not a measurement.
{"property": "adsorption energy", "adsorbate": "SiH2(NHtBu)2", "adsorbate_name": "bis(tert-butylamino)silane", "adsorbate_formula": "C8H22N2Si", "surface": "bare β-Ga₂O₃(010)", "series": ["Adsorption of the disubstituted silanes, SiH2X2, on bare β-Ga₂O₃(010), changing the group X", "Adsorption of SiH2(NHtBu)2 on bare oxides, changing the oxide", "Adsorption of SiH2(NHtBu)2 on β-Ga₂O₃(010), changing how the surface is ended"], "definition": "The energy of the slab with one adsorbate, less those of the relaxed clean slab and the free adsorbate, so that a negative one means binding. It has no zero-point, thermal or spin–orbit term.", "method": "Plane-wave PAW DFT, with a dipole correction and Gaussian smearing of 0.01 eV, extrapolated to none. r²SCAN+rVV10 relaxed the slabs at a cutoff of 570 eV with the Γ point. rev-vdW-DF2, RPBE-D3, HSE06-D3 and ωB97M-V are self-consistent single points on those structures, at 510 eV (570 for ωB97M-V). D3 is the dftd3 library's, with zero damping for RPBE and Becke–Johnson damping for HSE06. The free adsorbate is in a box, at Γ, relaxed from a conformer that the learned potential OrbMol chose. The DFT code's cutoffs are the middle of a smooth edge, and its single points have its search for lower electronic states. The slab's runs have no spin, and that with the adsorbate was tested for a magnetic state.", "slab": "The slab was cut from the bulk crystal, with 6 planes, of which the lowest 2 are held. Its back is bare and relaxed. Its pattern was then repeated in a wider cell. Its cell has 72 Ga and 108 O, and one adsorbate on one side, which is 0.49 per nm².", "search": "The learned potential PET-MAD with D3 and another learned potential proposed poses from 240 starts and 48 further moves. DFT took a few steps in 10 trials, and went on to relax 3. The search was for the whole molecule, and didn't look for its reactions, whose products may lie much lower. Starts were put in contact, so a barrier may lie between the gas and a structure here.", "known_errors": "Against 25 measured energies of small molecules on bare MgO, TiO₂ and ZnO, r²SCAN+rVV10 passed our check. It missed them by 0.12 eV on average (20% of their mean), always binding too strongly, and changes between like cases by 0.08 eV (23%). The other methods' errors in the energies were 9% in rev-vdW-DF2, 17% in RPBE-D3, 24% in HSE06-D3 and 19% in ωB97M-V. None of those adsorbates had Si, so this case counts as unchecked. In 76 adsorptions of molecules on silicon and, less often, its oxide and nitride, mostly weak ones, the mean differences from our values corrected to CCSD(T) were 8% (0.05 eV) for r²SCAN+rVV10, 10% for rev-vdW-DF2, 12% for ωB97M-V, 15% for RPBE-D3 and 17% for HSE06-D3. In 70 random cases, two searches that were at least as thorough as this one differed by over 0.05 eV in five (by up to 1.2 eV, or about 50%), and in a sixth only one of them found a minimum with the molecule whole. So a lower structure is missed in a few per cent or more. In 25 cases, 1.3 to 2 times the area moved the energy by 0.02 eV on average (1%), and 0.19 at most. In 27 cases on nine crystalline faces, a slab half as thick again moved it by 0.01 eV on average (1%) and 0.08 at most, but on rutile TiO₂(110) the thickness moved it by up to 0.3 eV (12%).", "notes": ["The energies here count from a higher, metastable form."], "adsorption_energy_eV": {"r²SCAN+rVV10": -3.5, "rev-vdW-DF2": -3.12, "RPBE-D3": -2.99, "HSE06-D3": -3.58, "ωB97M-V": -3.61}, "agreement": "The 5 functionals agree on the sign. They span 0.62 eV, or 18% of r²SCAN+rVV10's value.", "lower_product_from_another_start": {"about": "So in r²SCAN+rVV10 the whole adsorbate is at best metastable. The barrier to this wasn't calculated and may be high, and other products may lie lower.", "binding": "It is split into C4H11NSi (bonded to the surface's Ga and O) and C4H11N (with no bond to the surface). Within the adsorbate 1 Si–H and 1 Si–N bonds opened and 1 N–H bond formed. Within the slab 3 Ga–O bonds opened and 2 Ga–O bonds formed.", "energy_from_the_same_zero_eV": {"r²SCAN+rVV10": -3.71, "rev-vdW-DF2": -3.67, "RPBE-D3": -3.43, "HSE06-D3": -3.81, "ωB97M-V": -3.9}}, "in_r²SCAN+rVV10": {"geometry": {"about": "A bond here is a distance within 0.4 Å of the sum of two covalent radii, or 0.3 Å with H.", "binding": "Its Si is bonded to 1 O of the surface; 2 of its N are each bonded to 1 Ga of the surface. Within the slab 1 Ga–O bond opened and 1 Ga–O bond formed.", "bonds_to_the_surface": {"adsorbate Si (which had bonds to 2 H and 2 N) to surface O (which had bonds to 3 Ga)": {"ang": [1.67], "bond_index_ICOBI": [0.7]}, "adsorbate N (which had bonds to 1 C, 1 H and 1 Si) to surface Ga (which had bonds to 4 O)": {"ang": [1.94], "bond_index_ICOBI": [0.69]}, "adsorbate N (which had bonds to 1 C, 1 H and 1 Si) to surface Ga (which had bonds to 3 O)": {"ang": [1.97], "bond_index_ICOBI": [0.63]}}, "height_of_its_lowest_N_over_the_outermost_O_ang": 1.54, "its_most_changed_bonds_free_and_adsorbed_ang": {"Si–N": [[1.712, 2.019], [1.72, 2.01]], "C–N": [[1.468, 1.524], [1.469, 1.52]], "N–H": [[1.01, 1.027], [1.011, 1.022]]}, "largest_move_in_the_slab_but_for_H_ang": {"Ga": 0.89}, "shortest_distance_to_its_periodic_images_ang": 5.87}, "parts_of_the_energy_eV": {"straining_the_slab": 2.86, "straining_the_adsorbate": 4.45, "between_its_periodic_images_without_the_slab": 0.0, "joining_the_two_in_those_shapes": -10.81}, "rVV10's_term_within_the_whole_eV": -0.75, "bader_charges_e": {"net_on_the_adsorbate's_atoms": 0.48, "at_its_closest_bonds_before_and_after": {"adsorbate Si (which had bonds to 2 H and 2 N)": [3.03, 3.03], "surface O (which had bonds to 3 Ga)": [-1.25, -1.5], "surface Ga (which had bonds to 4 O)": [1.92, 1.86], "adsorbate N (which had bonds to 1 C, 1 H and 1 Si)": [-1.55, -1.34]}}, "dipole_of_the_free_adsorbate_debye": 1.26, "shift_of_the_vacuum_level_on_adsorption_eV": -0.62, "other_relaxed_structures": [{"binding": "Its Si is bonded to 1 O of the surface; 2 of its N are each bonded to 1 Ga of the surface; 1 of its H is bonded to 1 Ga of the surface. It donates 2 hydrogen bonds. Within the slab 1 Ga–O bond opened and 2 Ga–O bonds formed.", "closest_bonds": ["adsorbate Si (which had bonds to 2 H and 2 N) to surface O (which had bonds to 3 Ga), 1.63 Å", "adsorbate N (which had bonds to 1 C, 1 H and 1 Si) to surface Ga (which had bonds to 3 O), 2.00 Å"], "energy_from_the_same_zero_eV": -3.4}], "structure": {"about": "In Å, from the slab's nearest atom, with z along the outward normal.", "cell_ang": [[14.71, 0.0, 0.0], [-4.411, 14.015, 0.0], [0.0, 0.0, 32.0]], "adsorbate": ["Si 0.40 0.22 1.61", "H 1.54 0.84 2.31", "H -0.65 -0.45 2.42", "C 2.53 -3.42 2.67", "C 2.24 -1.92 2.72", "C 3.55 -1.13 2.75", "C 1.42 -1.62 3.98", "N 1.44 -1.50 1.49", "H 3.05 -3.71 3.58", "H 1.60 -3.99 2.61", "H 3.14 -3.67 1.81", "H 3.38 -0.06 2.79", "H 4.12 -1.42 3.63", "H 4.16 -1.35 1.87", "H 1.97 -2.00 4.85", "H 0.45 -2.12 3.95", "H 1.26 -0.56 4.13", "H 0.68 -2.18 1.40", "C -1.82 3.79 2.82", "C -1.39 2.33 2.88", "C -2.64 1.44 2.91", "C -0.56 2.10 4.14", "N -0.53 2.00 1.67", "H -0.96 4.46 2.71", "H -2.49 3.99 1.99", "H -2.35 4.06 3.74", "H -3.18 1.49 1.97", "H -2.39 0.40 3.11", "H -3.29 1.79 3.71", "H 0.35 2.71 4.13", "H -0.27 1.06 4.25", "H -1.15 2.38 5.02", "H 0.29 2.61 1.78"], "nearest_atoms_of_the_slab": ["O 0.00 0.00 0.00", "Ga 2.35 -1.77 -0.21", "Ga -1.20 2.73 -0.04", "O 3.89 -2.67 -0.08", "O -3.00 2.22 -0.21", "O 1.92 1.91 -0.02", "O 5.46 -0.30 -0.03", "O 2.04 -4.98 -0.06", "O -1.43 -2.60 -0.07", "O -1.01 4.51 -0.10", "O -3.59 -0.37 0.05", "Ga -1.67 -0.87 -0.25", "O 1.34 -2.52 -1.63", "Ga -4.39 3.41 -0.49", "Ga 3.44 -5.99 -0.45", "O -0.39 2.11 -1.62", "Ga 2.58 3.46 -0.45", "Ga 1.18 1.03 -1.53", "O 2.71 -0.31 -1.46", "Ga 6.89 -1.28 -0.42", "Ga 1.18 -4.35 -1.52", "Ga -3.53 0.89 -1.64", "Ga 4.58 -3.25 -1.59", "Ga 4.52 0.29 -1.46", "O -4.21 6.81 -0.05"]}}, "orbital_levels_from_the_vacuum_eV": {"about": "A thin slab's edges differ from a thick crystal's, and may be those of either face. An empty level within 1.2 eV of the vacuum is left out.", "r²SCAN+rVV10": {"clean_slab_over_the_whole_zone": {"highest_filled": -6.42, "lowest_empty": -4.49}, "free_adsorbate": {"highest_filled": -5.37}, "with_the_adsorbate_on_the_mesh": {"highest_filled": -5.79, "lowest_empty": -3.84, "shares_of_those_on_the_adsorbate": [0.0, 0.02]}}, "HSE06": {"clean_slab_over_the_whole_zone": {"highest_filled": -7.19, "lowest_empty": -4.09}, "free_adsorbate": {"highest_filled": -6.06}, "with_the_adsorbate_on_the_mesh": {"highest_filled": -6.6, "lowest_empty": -3.47, "shares_of_those_on_the_adsorbate": [0.01, 0.02]}}}, "runs_below": "They are those on the slab with its adsorbate, and any that ran out of memory. The references' had like inputs, and are left out with their warnings. The first steps were stopped after six on purpose, which the DFT code can call a failure.", "run_times": ["relaxations with a learned potential, and not DFT (213 atoms): 60 s on one shared H100.", "search for poses with the learned potential PET-MAD-S 1.6.0 and D3 (213 atoms): 2,402 s on 16 vCPUs (AMD EPYC).", "r²SCAN+rVV10 first steps from several poses in the DFT code, 3 runs (213 atoms): 400 to 2,228 s each on 8 vCPUs (AMD EPYC, Intel Xeon).", "r²SCAN+rVV10 relaxation, 3 runs (213 atoms): 818 to 4,905 s each on 8 vCPUs (AMD EPYC, Intel Xeon).", "r²SCAN+rVV10 single point, 3 runs (213 atoms): 294 to 408 s each on 16 vCPUs (AMD EPYC, Intel Xeon).", "rev-vdW-DF2 and RPBE single points, 2 runs (213 atoms): 196 to 508 s each on 8 vCPUs (Intel Xeon).", "HSE06 single point, 2 runs (213 atoms): 524 to 973 s each on 16 vCPUs (AMD EPYC, Intel Xeon).", "ωB97M-V single point (213 atoms): 3,645 s on 16 vCPUs (Intel Xeon).", "run in the DFT code that needed more memory: 957 s on 16 vCPUs (AMD EPYC).", "ωB97M-V single point (213 atoms): 1,763 s on 32 vCPUs (AMD EPYC)."]}